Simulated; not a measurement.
{"material": "Hf0.5Zr0.5O2 with Al on 6.25% of the cation sites and P on 6.25% of the cation sites, stress-free", "series": ["Hf0.5Zr0.5O2 with 2 Al on cation sites and 2 X on cation sites, in a cell of 32 formula units, stress-free: the element X changes", "Hf0.5Zr0.5O2 with n Al on cation sites and n P on cation sites, in a cell of 32 formula units, stress-free: the number n changes", "Fluorite oxides with 2 Al on cation sites and 2 P on cation sites, in a cell of 32 formula units, stress-free: the host changes", "Hf0.5Zr0.5O2 with 2 X on cation sites and 2 P on cation sites, in a cell of 32 formula units, stress-free: the element X changes"], "method": "Plane-wave PAW DFT in our DFT code, with static nuclei, in a neutral periodic cell of 32 formula units, Hf14Zr14Al2P2O64. Structures were searched with the learned potential PET-MAD, which also proposed the steps, and relaxed on r²SCAN+rVV10's forces at the k-point (¼, ¼, ¼). Values in r²SCAN, PBEsol and LDA are each relaxed again in that functional, on its own lattice, and HSE06's are single points on the r²SCAN+rVV10 structures. Energies, gaps and charges are taken on four k-points that include Γ, after a search for lower electronic states, which also tries spin in the main method, and in the others if the gap is narrow. A gap is between the last filled and the first empty level there, a defect's included. The smooth cutoff is centred at 570 eV, or 510 eV in HSE06. The cell's edges are free and its angles held, but for the monoclinic phase's own. The polar phase's long axis is a, its polar and spacer layers alternate along b, and its polar axis is c. Space groups are those of the pure oxides. Each phase was tested for a plateau by relaxing its atoms further, towards 0.001 eV/Å, and then its cell if they moved, and any fall of over 0.5 meV per formula unit was kept. The cations are in one fixed quasi-random arrangement. Coordinations are Hoppe's effective ones, with their weighted bond lengths. The search for the tetragonal phase leans against forms in which Hf and Zr lose their eighth bond, and of two searches for a sevenfold phase, one that keeps it whole is preferred to one that half collapses. Two cells' levels are lined up by the mean electrostatic potential at their O atoms. There is no vibrational, surface or interface energy.", "known_errors": ["The checks against measurements give mean differences, for r²SCAN+rVV10 unless another method is named. Our marks were set beforehand. A value's is in brackets, and changes between compositions or stresses have to be within 50% of their size, with 80% going the right way.", "The polar phase's lattice constants, against measured ones of HfO2 with Ce, Y or Zr and of ZrO2: 0.6% off on 16 values (mark 1%). This met our marks.", "The HSE06 gap, against a film of Hf0.5Zr0.5O2: 6% too high on 1 value (mark 10%). This met our marks.", "The tetragonal phase's energy over the monoclinic's at 0 K, against the heats of that change in hot HfO2 and ZrO2: 28% too high on 2 values (mark 30%); the change is 98% off. This missed our marks.", "Whether the dopants with which one lab found a high remanent polarisation (Y, La, Sr, Ba, Nd, Sm and Er) favour polar over monoclinic HfO2, at 6.25%, more than those with a low one (Al, Ga, In, Mg, Co and Ni): 42 of 42 pairs go the right way. This met our marks. The order within either group wasn't tested.", "Which way HfO2's phases move with more Y, Sr, Ba, Mg or Ce, against experiment: 5 of 6 go the right way. This met our marks. The wrong one is Mg's.", "Other dopants weren't checked, nor the effects of vacancies or strain.", "VASP's r²SCAN+rVV10 differs by 6% on 23 energies (of 36 meV per formula unit on average).", "In undoped crystals, on 33 energies (of 47 meV per formula unit on average), the differences from the RPA are 6% for r²SCAN+rVV10, 33% for r²SCAN, 13% for PBEsol, 35% for LDA and 50% for HSE06.", "A doped cell's stress-free phases are searched twice, the second time harder. So a lower form may remain.", "Another quasi-random arrangement of the dopants changed 84 energies between phases by 24% on average, and 28 meV per formula unit at most."], "doubts": ["Some of these results are doubtful; see the notes after them."], "energy_over_the_polar_phase_meV_per_formula_unit": {"monoclinic (P2₁/c)": {"r²SCAN+rVV10": -44.7, "r²SCAN": -60.2, "PBEsol": -61.5, "LDA": -50.3, "HSE06": -74.4, "methods_agree_on_the_sign": "yes"}, "antipolar orthorhombic (Pbca)": {"r²SCAN+rVV10": 30.7, "r²SCAN": 38.1, "PBEsol": 30.7, "LDA": 25.9, "HSE06": 42.9, "methods_agree_on_the_sign": "yes"}, "tetragonal (P4₂/nmc)": {"r²SCAN+rVV10": -99.8, "r²SCAN": -95.9, "PBEsol": -93.3, "LDA": -102.6, "HSE06": -98.0, "methods_agree_on_the_sign": "yes"}}, "lowest_of_these": {"r²SCAN+rVV10": "tetragonal", "r²SCAN": "tetragonal", "PBEsol": "tetragonal", "LDA": "tetragonal", "HSE06": "tetragonal"}, "r²SCAN+rVV10_over_the_polar_phase_in_two_other_quasi_random_arrangements_searched_once_meV_per_formula_unit": ["no polar phase was found", "no polar phase was found"], "changes": {"from": "Hf0.5Zr0.5O2, stress-free", "the monoclinic (P2₁/c) phase's energy over the polar phase's, in meV per formula unit": {"r²SCAN+rVV10": -5.8, "r²SCAN": -4.5, "PBEsol": -5.1, "LDA": -6.1, "HSE06": -8.8, "methods_agree_on_the_sign": "yes"}, "the antipolar orthorhombic (Pbca) phase's energy over the polar phase's, in meV per formula unit": {"r²SCAN+rVV10": 47.5, "r²SCAN": 51.1, "PBEsol": 44.7, "LDA": 41.8, "HSE06": 53.4, "methods_agree_on_the_sign": "yes"}, "the tetragonal (P4₂/nmc) phase's energy over the polar phase's, in meV per formula unit": {"r²SCAN+rVV10": -153.7, "r²SCAN": -152.3, "PBEsol": -143.8, "LDA": -141.8, "HSE06": -152.2, "methods_agree_on_the_sign": "yes"}, "the polar phase's gap, in eV": {"r²SCAN+rVV10": -0.3, "r²SCAN": -0.31, "PBEsol": -0.23, "LDA": -0.26, "HSE06": -0.29, "methods_agree_on_the_sign": "yes"}, "the polar phase's last filled and first empty levels, in eV": {"HSE06": [0.17, -0.12]}}, "phases": {"polar orthorhombic (Pca2₁)": {"search": "PET-MAD relaxed 67 starts, of which 25 kept this phase, and r²SCAN+rVV10 refined 4.", "r²SCAN+rVV10": {"a_b_c_A": [5.259, 5.006, 5.075], "volume_per_cation_site_A3": 33.4, "by_element": {"Al": {"coordination": 4.7, "bond_A": 1.871, "bader_charge_e": 2.58}, "Hf": {"coordination": 6.4, "bond_A": 2.116, "bader_charge_e": 2.73}, "Zr": {"coordination": 6.4, "bond_A": 2.132, "bader_charge_e": 2.69}, "P": {"coordination": 4.0, "bond_A": 1.561, "bader_charge_e": 3.85}, "O": {"coordination": 2.9, "bond_A": 2.031, "bader_charge_e": -1.39}}, "mean_anion_shifts_from_fluorite_A": {"tetragonal_along_a": 0.377, "polar_along_c": 0.197, "antipolar_along_c": 0.319}, "rms_shift_from_the_pure_phase_A": 0.31}, "r²SCAN": {"a_b_c_A": [5.282, 5.022, 5.089]}, "PBEsol": {"a_b_c_A": [5.251, 5.002, 5.069]}, "LDA": {"a_b_c_A": [5.2, 4.962, 5.025]}, "gap_eV": {"r²SCAN+rVV10": 4.28, "r²SCAN": 4.27, "PBEsol": 3.8, "LDA": 3.79, "HSE06": 5.43}}, "monoclinic (P2₁/c)": {"search": "PET-MAD relaxed 67 starts, of which 67 kept this phase, and r²SCAN+rVV10 refined 3.", "r²SCAN+rVV10": {"a_b_c_A": [5.324, 5.154, 5.121], "angles_deg": [90.0, 90.0, 100.5], "volume_per_cation_site_A3": 34.55, "by_element": {"Al": {"coordination": 5.3, "bond_A": 1.918, "bader_charge_e": 2.59}, "Hf": {"coordination": 6.4, "bond_A": 2.115, "bader_charge_e": 2.72}, "Zr": {"coordination": 6.5, "bond_A": 2.129, "bader_charge_e": 2.68}, "P": {"coordination": 4.0, "bond_A": 1.549, "bader_charge_e": 3.87}, "O": {"coordination": 3.0, "bond_A": 2.033, "bader_charge_e": -1.38}}}, "r²SCAN": {"a_b_c_A": [5.343, 5.172, 5.13], "angles_deg": [90.0, 90.0, 100.6]}, "PBEsol": {"a_b_c_A": [5.317, 5.151, 5.125], "angles_deg": [90.0, 90.0, 100.8]}, "LDA": {"a_b_c_A": [5.263, 5.101, 5.091], "angles_deg": [90.0, 90.0, 100.7]}, "gap_eV": {"r²SCAN+rVV10": 4.26, "r²SCAN": 4.26, "PBEsol": 3.73, "LDA": 3.72, "HSE06": 5.4}, "last_filled_and_first_empty_levels'_shifts_from_the_polar_phase_eV": {"HSE06": [-0.07, -0.1]}}, "antipolar orthorhombic (Pbca)": {"search": "PET-MAD relaxed 51 starts, of which 51 kept this phase, and r²SCAN+rVV10 refined 2.", "r²SCAN+rVV10": {"a_b_c_A": [5.169, 5.019, 5.074], "volume_per_cation_site_A3": 32.91, "by_element": {"Al": {"coordination": 4.9, "bond_A": 1.92, "bader_charge_e": 2.59}, "Hf": {"coordination": 6.6, "bond_A": 2.126, "bader_charge_e": 2.73}, "Zr": {"coordination": 6.5, "bond_A": 2.137, "bader_charge_e": 2.68}, "P": {"coordination": 4.0, "bond_A": 1.56, "bader_charge_e": 3.85}, "O": {"coordination": 3.0, "bond_A": 2.039, "bader_charge_e": -1.39}}}, "r²SCAN": {"a_b_c_A": [5.181, 5.035, 5.088]}, "PBEsol": {"a_b_c_A": [5.164, 5.014, 5.068]}, "LDA": {"a_b_c_A": [5.122, 4.97, 5.024]}, "gap_eV": {"r²SCAN+rVV10": 3.91, "r²SCAN": 3.93, "PBEsol": 3.41, "LDA": 3.38, "HSE06": 5.05}, "last_filled_and_first_empty_levels'_shifts_from_the_polar_phase_eV": {"HSE06": [0.18, -0.21]}}, "tetragonal (P4₂/nmc)": {"search": "PET-MAD relaxed 51 starts, of which 51 kept this phase, and r²SCAN+rVV10 refined 5.", "r²SCAN+rVV10": {"a_b_c_A": [5.197, 5.061, 5.032], "volume_per_cation_site_A3": 33.09, "by_element": {"Al": {"coordination": 4.9, "bond_A": 1.871, "bader_charge_e": 2.59}, "Hf": {"coordination": 6.3, "bond_A": 2.116, "bader_charge_e": 2.73}, "Zr": {"coordination": 6.6, "bond_A": 2.143, "bader_charge_e": 2.7}, "P": {"coordination": 4.0, "bond_A": 1.56, "bader_charge_e": 3.87}, "O": {"coordination": 2.9, "bond_A": 2.035, "bader_charge_e": -1.39}}, "rms_shift_from_the_pure_phase_A": 0.37, "share_of_Hf_and_Zr_with_eight_bonds_of_those_that_vacancies_allow": 0.5}, "r²SCAN": {"a_b_c_A": [5.216, 5.073, 5.043]}, "PBEsol": {"a_b_c_A": [5.187, 5.059, 5.028]}, "LDA": {"a_b_c_A": [5.132, 5.018, 4.988]}, "gap_eV": {"r²SCAN+rVV10": 4.61, "r²SCAN": 4.62, "PBEsol": 4.09, "LDA": 4.07, "HSE06": 5.78}, "last_filled_and_first_empty_levels'_shifts_from_the_polar_phase_eV": {"HSE06": [-0.2, 0.15]}}, "non-polar orthorhombic (Pbcn)": {"search": "PET-MAD relaxed 51 starts, of which 43 kept this phase, and r²SCAN+rVV10 refined 2.", "not_found": "In r²SCAN+rVV10 it relaxed to a structure nearer to the tetragonal phase. It ended 0.37 Å rms from the pure tetragonal phase, with 3 atoms over 0.7 Å from its sites, and 17% of the way to the antipolar phase. That end lies at -99.8 meV per formula unit from the polar phase."}}, "r²SCAN+rVV10_structure_of_the_polar_phase": {"cell_A": [[10.518, 0.0, 0.0], [0.0, 10.012, 0.0], [0.0, 0.0, 10.15]], "fractional_positions": {"Al": "0.0330 0.0005 0.0144; 0.5017 0.4844 0.5552", "Hf": "0.0218 0.0028 0.4945; 0.9827 0.2369 0.7435; 0.0045 0.5088 0.4964; 0.9905 0.7452 0.2485; 0.2720 0.2291 0.5104; 0.2601 0.7163 0.4823; 0.5105 0.2724 0.2736; 0.4780 0.2311 0.7530; 0.5077 0.5207 0.9698; 0.4883 0.7430 0.2302; 0.7357 0.0102 0.7476; 0.7714 0.2543 0.9894; 0.7662 0.2361 0.4875; 0.7808 0.7687 0.0002", "Zr": "0.9882 0.2351 0.2426; 0.0122 0.5114 0.0032; 0.9779 0.7478 0.7476; 0.2418 0.0122 0.2507; 0.2237 0.0056 0.7616; 0.2669 0.2451 0.0006; 0.2278 0.5078 0.7403; 0.2571 0.7328 0.0007; 0.5166 0.0283 0.0119; 0.5108 0.9947 0.4922; 0.7390 0.0111 0.2444; 0.7293 0.5176 0.2245; 0.7363 0.5060 0.7360; 0.7591 0.7300 0.4856", "P": "0.2332 0.4550 0.2874; 0.4752 0.7991 0.7742", "O": "0.1436 0.1535 0.1304; 0.1226 0.1458 0.3799; 0.1338 0.1416 0.6289; 0.1016 0.1330 0.8804; 0.1049 0.4343 0.2093; 0.1915 0.4047 0.4281; 0.0649 0.4041 0.6648; 0.1725 0.4037 0.9386; 0.1212 0.6663 0.1150; 0.0986 0.6477 0.3850; 0.1309 0.6495 0.6237; 0.0986 0.6349 0.8683; 0.0693 0.9220 0.1818; 0.1894 0.9038 0.4288; 0.0747 0.9056 0.6714; 0.1808 0.9094 0.9345; 0.3983 0.1340 0.1359; 0.3736 0.1074 0.3823; 0.3789 0.0878 0.6302; 0.3611 0.1057 0.8818; 0.3217 0.3553 0.2169; 0.4456 0.3456 0.4562; 0.3100 0.3256 0.6890; 0.4280 0.3416 0.9310; 0.4015 0.6265 0.0983; 0.3106 0.5835 0.3181; 0.3613 0.5729 0.5869; 0.3425 0.5953 0.8717; 0.3272 0.8578 0.1613; 0.4278 0.8185 0.4173; 0.3440 0.8102 0.7002; 0.4389 0.8551 0.9126; 0.6507 0.1568 0.1279; 0.6158 0.1290 0.3749; 0.6292 0.1348 0.6226; 0.6092 0.1528 0.8792; 0.5661 0.4189 0.1507; 0.6798 0.3697 0.3663; 0.5572 0.4041 0.7005; 0.6827 0.4263 0.9188; 0.6379 0.6536 0.0797; 0.6266 0.6541 0.3352; 0.6421 0.5883 0.5732; 0.5576 0.6742 0.8045; 0.5731 0.9132 0.1737; 0.6781 0.9051 0.4297; 0.5585 0.8970 0.6914; 0.6818 0.9215 0.9277; 0.9001 0.1070 0.1011; 0.8722 0.1075 0.3607; 0.8858 0.1016 0.6123; 0.8467 0.1324 0.8525; 0.8568 0.3606 0.1483; 0.9335 0.3378 0.4189; 0.8126 0.3442 0.6538; 0.9261 0.3621 0.8986; 0.8861 0.6178 0.1202; 0.8625 0.5975 0.3674; 0.8850 0.6091 0.6202; 0.8448 0.6300 0.8674; 0.8226 0.8443 0.1820; 0.9293 0.8434 0.4265; 0.8081 0.8402 0.6741; 0.9392 0.8708 0.9255"}}, "notes_on_the_results": {"doubts": ["Of two searches for the stress-free monoclinic phase, before any neutral vacancy was added, the less distorted cell was kept, which lay 12% of the way to another phase or variant. The other, at 28%, was 8 meV per formula unit lower in r²SCAN+rVV10.", "The cell that is listed as tetragonal is so only on average. It has distorted with the cell's own period, and only 50% of the Hf and Zr that could have eight bonds keep them. An undistorted tetragonal phase would lie higher."]}, "run_times": ["one phase's search with PET-MAD, and its r²SCAN+rVV10 relaxations in our DFT code, 20 runs (96 atoms): 159 to 1,212 s each on 8 vCPUs (AMD EPYC 9755, Intel Xeon).", "tighter r²SCAN+rVV10 relaxations of the phases in our DFT code, 9 runs (96 atoms): 66 to 119 s each on 8 vCPUs (AMD EPYC 9755).", "r²SCAN+rVV10 single points in our DFT code, with a search for lower electronic states and Bader charges (96 atoms): 1,449 s on 8 vCPUs (AMD EPYC 9755).", "the phases, bands and saddle relaxed again in r²SCAN, in our DFT code, with steps from PET-MAD (96 atoms): 305 s on 8 vCPUs (AMD EPYC 9755).", "tighter r²SCAN relaxations of the phases in our DFT code (96 atoms): 242 s on 8 vCPUs (AMD EPYC 9755).", "r²SCAN single points in our DFT code, with a search for lower electronic states (96 atoms): 390 s on 8 vCPUs (AMD EPYC 9755).", "the phases, bands and saddle relaxed again in PBEsol, in our DFT code, with steps from PET-MAD (96 atoms): 218 s on 8 vCPUs (AMD EPYC 9755).", "tighter PBEsol relaxations of the phases in our DFT code (96 atoms): 155 s on 8 vCPUs (AMD EPYC 9755).", "PBEsol single points in our DFT code, with a search for lower electronic states (96 atoms): 89 s on 8 vCPUs (AMD EPYC 9755).", "the phases, bands and saddle relaxed again in LDA, in our DFT code, with steps from PET-MAD (96 atoms): 266 s on 8 vCPUs (AMD EPYC 9755).", "tighter LDA relaxations of the phases in our DFT code (96 atoms): 166 s on 8 vCPUs (AMD EPYC 9755).", "LDA single points in our DFT code, with a search for lower electronic states (96 atoms): 76 s on 8 vCPUs (AMD EPYC 9755).", "HSE06 single points in our DFT code, with a search for lower electronic states (96 atoms): 45 s on one H100."]}